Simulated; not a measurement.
{"formula": "K2TeClF5", "space_group": "P2_1/c", "property": "orbital make-up of the electronic states", "method": {"name": "r²SCAN, with Löwdin's projections of the states", "program": "our DFT code", "known_error": "In our tests on 61 crystals, our DFT code and VASP agreed within 0.05 eV on a centre and 1 point on a share nine times in ten, but another choice of orbitals often changes a share by 10 to 60% of itself, and typically moves a centre by 0.1 eV, or by 0.3 for an early metal's d and 0.7 for a metal's p."}, "notes": ["Our DFT code projects the states on free atoms' orbitals, made orthogonal by Löwdin's method, and our own script averages over energy, so counts and shares are approximate.", "A shell's centre is the mean energy of the middle 80% of its filled states, over all its element's atoms, and its marks are the means around their 10% and 90% points. Its count includes its share of the bonds, so a formally empty shell has one too.", "What a shell has below the lowest energy that is counted, as in the 2s bands of N, O and F, is left out, so its count can be short.", "Energies are from the valence-band top, and states are counted down to −12 eV, or −17 for K 3p and Te 5s. A shell may have gaps between its marks, so its centre is a mean and needn't be a level. Weight in a distant band can pull a mark far out, and the centre too.", "The shares of the highest filled and the lowest empty state are means over any states that are degenerate with them. Those within 0.3 eV can differ, since a flatter band nearby can outweigh that state.", "The rest of the states lies in shells that aren't named, such as most elements' outer s, or in no orbital, as between the atoms. Most metals' empty p shells aren't projected on, so their neighbours' counts and shares take in part of that weight.", "These states are calculated without spin–orbit coupling, which would split Te 5p.", "The remaining notes are on the crystal's structure and ground state.", "The gap of a halide in r²SCAN is typically 25 to 35% too narrow, by our tests.", "With spin–orbit coupling a gap in r²SCAN is usually too narrow, so it needn't be nearer the real one than the gap without."], "caution": "The crystal's structure or ground state is in some doubt; see the notes after the results.", "values": {"filled_shells": {"K 3p": {"electrons_per_atom": 6.0, "centre_eV": -10.94, "lower_mark_eV": -11.1, "upper_mark_eV": -10.7}, "Te 5s": {"electrons_per_atom": 1.6, "centre_eV": -8.31, "lower_mark_eV": -11.0, "upper_mark_eV": -0.9}, "Te 5p": {"electrons_per_atom": 1.5, "centre_eV": -5.15, "lower_mark_eV": -6.2, "upper_mark_eV": -1.4}, "Cl 3p": {"electrons_per_atom": 5.8, "centre_eV": -0.23, "lower_mark_eV": -0.6, "upper_mark_eV": 0.0}, "F 2p": {"electrons_per_atom": 5.6, "centre_eV": -3.7, "lower_mark_eV": -6.0, "upper_mark_eV": -2.4}}, "shares_within_0.3_eV_of_the_valence_band_top_percent": {"Cl 3p": 90, "F 2p": 5, "Te 5s": 2, "Te 5p": 1, "the rest": 2}, "shares_within_0.3_eV_of_the_conduction_band_bottom_percent": {"Te 5p": 55, "F 2p": 19, "Te 5s": 3, "Cl 3p": 1, "the rest": 23}, "shares_of_the_highest_filled_state_percent": {"Cl 3p": 82, "F 2p": 9, "Te 5s": 5, "Te 5p": 2, "the rest": 1}, "shares_of_the_lowest_empty_state_percent": {"Te 5p": 52, "F 2p": 16, "Te 5s": 1, "Cl 3p": 1, "the rest": 29}}, "structure": {"cell": {"a": 4.549, "b": 10.495, "c": 15.427, "beta": 106.06}, "sites": [["K", "4e", 0.1477, 0.0772, 0.3943], ["K", "4e", 0.1791, 0.6564, 0.4217], ["Te", "4e", 0.3287, 0.6315, 0.6809], ["Cl", "4e", 0.3339, 0.1302, 0.5983], ["F", "4e", 0.071, 0.139, 0.9015], ["F", "4e", 0.1196, 0.0057, 0.2278], ["F", "4e", 0.1292, 0.7427, 0.2407], ["F", "4e", 0.3575, 0.504, 0.5863], ["F", "4e", 0.3675, 0.7256, 0.0978]], "relaxed_in": "r²SCAN", "starting_structure": "a measured one from the Crystallography Open Database"}, "ground_state": {"method": "r²SCAN", "program": "our DFT code", "energy_above_hull_meV_per_atom": 0, "magnetic_order": "none"}, "notes_on_the_results": {"notes": ["The highest energy at which K 3p holds most of the states is −10.70 eV, and the next band begins 0.05 eV above that.", "The remaining notes are on the crystal's structure and ground state.", "The ground state's band edges weren't searched for again with spin–orbit coupling, so its gap with that may be too wide."]}, "run_times": {"this_property": ["Our DFT code, r²SCAN single point with density of states (36 atoms, 54 k-points, 288-point k-mesh for the density of states): 2.1 min on 16 vCPUs (AMD EPYC)."]}}